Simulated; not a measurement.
{"what": "Modifying a surface, as before an etch: added I, on bare 4H-SiC(11-20)", "coverage": "2 I atoms in the cell, which is 1.9 per nm², or 1 for each (1×1) cell of the unreconstructed face", "series": "The coverage changes, through 2, 4, 8 and 12 in the cell.", "method": "Plane-wave PAW DFT in our DFT code, with a smooth cutoff centred on 570 eV, a Γ-centred 3×3 mesh, a dipole correction, and Gaussian smearing of 0.02 eV, extrapolated to zero. Slabs and gases were relaxed in r²SCAN+rVV10. RPBE, rev-vdW-DF2 and HSE06 are single points on the r²SCAN+rVV10 structures and lattice, and of those only rev-vdW-DF2 has dispersion. The cell keeps the untreated lattice, so a modified layer can be strained. Energies have no zero-point, thermal or spin–orbit terms, and none is a barrier. Each slab's energy had a search for lower electronic states, spin-polarised ones included (a lighter one in HSE06). Each gas is the lowest of a few shapes, in each functional's own lowest spin, which needn't be the measured ground state.", "starting_surface": "C₅₆Si₅₆, over 107.2 Å². The slab was cut from the bulk crystal, with 7 atomic layers and a bare, relaxed back. The lowest 3 are held. The best arrangements from annealing with the learned potential PET-MAD-S were at most 0.01 eV lower in DFT.", "search": "Basin hopping with short anneals, on the learned potentials PET-MAD-XS and PET-MAD-S (1.6), which have no spin, tried 5,548 structures, with the added atoms on the surface, in its bonds and beneath it. The lowest structures with other added elements were also tried here, first on a learned potential. The surface's own atoms could move, but none was added or lost. A structure didn't count if a molecule had come off, if two like added atoms had bonded, if one lay among the held atoms, or if it stood over 6 Å above the starting top. DFT calculated 16 of them and relaxed 10, with PET-MAD-S choosing the optimiser's steps. DFT ranked them without spin, apart from the few that had a search for lower states, and then tried 6 of the others again with spin. The lowest in this cell needn't be the real surface's form, nor one that it can reach.", "known_errors": "This kind's check against measurements passed for structures, and missed for energies and levels. In r²SCAN+rVV10, 25 bond lengths of adatoms on metals, Si and Ge were off by a mean 1.3% (0.03 Å), and the commonest site was right in all 30 layers, though for I on Ni(100) the lowest structure was a rebuilt one, and not the measured overlayer. It overbound H, O, Cl and I on metals by a mean 12% of the bond to the free atom (0.41 eV in 14 cases, against a mark of 8%), and by 28% in the four with a halogen. On those 14, rev-vdW-DF2 erred by 12% and RPBE by 5%. They take the lowest calculated coverage, which can be below the measured one. In r²SCAN+rVV10, eight changes of a work function, ionisation energy or electron affinity were off by a mean 38% (0.51 eV, against a mark of 25%), and 11 of 12 measured signs were right. The largest error was 87% (2.6 eV), for O on diamond, where the search found a rebuilt layer that the real surface needn't have. No binding energy was checked on a semiconductor. Against nine measured enthalpies of reactions among main-group gases, the bare electronic energies were off by a mean 2% (0.16 eV) in r²SCAN+rVV10, 8% in RPBE, 5% in rev-vdW-DF2 and 2% in HSE06. Against four of tungsten's fluorides, which also lack spin–orbit coupling, r²SCAN+rVV10 overbound by a mean 7% (0.9 eV). Removal energies haven't been checked against measurements, and aren't etch rates. They can jump by several eV between coverages, with how well the hole heals. Of about 1,600 whose remaining atoms another calculation also reached, a fifth were over 10% lower with the rest in its lowest known form. RPBE's removal energies can be far below the others'. In one test each on Si, TiN and HfO₂, relaxing the slabs in RPBE at its own volume raised them by 1, 5 and 19% (up to 0.65 eV), which closed under a fifth of that difference. A second search, twice as hard and from another seed, ended over 0.05 eV a cell above or below the first in 3 of 78 plain overlayers, and in 33 of 76 rebuilt layers. Those 33 differed by a median 3% of the mean reaction energy (0.04 eV), and four by over 10%. On the same structures and one k-point, VASP differed from our DFT code by a mean 0.7% in both 173 reaction energies (0.01 eV) and 100 removal energies (0.03 eV).", "lowest_structure_in_r²SCAN+rVV10": "The added atoms lie on the surface, and break none of its back bonds.", "reaction_energies_eV (negative is downhill)": [{"reaction": "1/2 I₂(g) → I(surface)", "mean_from_the_starting_surface": {"r²SCAN+rVV10": -1.58, "RPBE": -0.97, "rev-vdW-DF2": -1.5, "HSE06": -1.29}, "methods_on_its_sign": "they agree"}, {"reaction": "I(g) → I(surface)", "mean_from_the_starting_surface": {"r²SCAN+rVV10": -2.62, "RPBE": -1.97, "rev-vdW-DF2": -2.61, "HSE06": -2.32}, "methods_on_its_sign": "they agree"}, {"reaction": "HI(g) → I(surface) + 1/2 H₂(g)", "mean_from_the_starting_surface": {"r²SCAN+rVV10": -1.53, "RPBE": -0.94, "rev-vdW-DF2": -1.49, "HSE06": -1.21}, "methods_on_its_sign": "they agree"}], "taking_off_an_atom": {"about": "The energy to take one atom of the surface into the gas, alone or with ligands from within 5 Å. PET-MAD-S ranked up to 12 unlike atoms that have enough within that reach, mostly with only their own and the nearest others, and DFT relaxed what the easiest of those left behind. That had no further search, so each value is an upper bound on its reaction's energy in this cell. A lone atom was taken from a modified site. Bonds and moves are net changes, since a like atom can drop into the hole. Only these products were tried.", "from_this_surface": [{"leaves_as": "SiI(g)", "its_unpaired_electrons_in_r²SCAN+rVV10": 1, "energy_eV": {"r²SCAN+rVV10": 5.57, "RPBE": 3.82, "rev-vdW-DF2": 5.02, "HSE06": 5.14}, "methods_on_the_sign": "they agree", "bonds_cut": {"C–Si": 3, "C–I": 1}, "net_bonds_gained_by_the_rest": {"Si–Si": 1, "C–C": 2, "C–Si": -2}, "its_ligands": "It had none of its 1 ligand, and took 1 from other atoms.", "atoms_tried": 9, "largest_move_of_the_rest_Å": 2.32}], "from_the_starting_surface": [{"leaves_as": "Si(g)", "its_unpaired_electrons_in_r²SCAN+rVV10": 2, "energy_eV": {"r²SCAN+rVV10": 7.31, "RPBE": 6.17, "rev-vdW-DF2": 6.78, "HSE06": 7.17}, "methods_on_the_sign": "they agree", "bonds_cut": {"C–Si": 3}, "net_bonds_gained_by_the_rest": {"C–C": 2, "C–Si": -2}, "atoms_tried": 3, "largest_move_of_the_rest_Å": 2.42, "with_the_rest_in_its_lowest_known_form": {"about": "Another calculation reached a lower structure of the remaining atoms, by taking SiS off the surface with added S (1 in the cell). Getting there from this one may take several hops, which weren't calculated.", "energy_eV": {"r²SCAN+rVV10": 7.08, "RPBE": 5.91, "rev-vdW-DF2": 6.54, "HSE06": 6.98}}}]}, "the_modified_layer": {"about": "All in r²SCAN+rVV10, as means over each group. For the surface's own atoms, two numbers are the values before and after the modification. Bonds are judged by distance. A back bond joins two of the starting surface's atoms, other than H and terminal groups, and counts as broken once it's 25% longer or another atom has gone into it. ICOHP (more negative for a stronger covalent bond, and not a bond energy) and the bond order ICOBI come from our DFT code's own, still provisional projection, and compare only between bonds of the same elements. Bader's charges are left out where their basins are in doubt. Löwdin's depend on the projection, and show only trends.", "added_atoms": [{"atoms": "1 I, bonded to 1 Si", "height_over_those_Å": 2.21, "Bader_charge_e": -0.59, "Löwdin_charge_e": -0.12, "I–Si": {"length_Å": 2.48, "ICOHP_eV": -5.51, "ICOBI": 0.91}}, {"atoms": "1 I, bonded to 1 C", "height_over_those_Å": 1.68, "Bader_charge_e": 0.11, "Löwdin_charge_e": 0.35, "I–C": {"length_Å": 2.168, "ICOHP_eV": -5.0, "ICOBI": 0.91}}], "lowest_and_highest_added_atom_over_the_starting_top_Å": [1.65, 2.28], "mean_distance_to_the_nearest_like_added_atom_Å": {"I": 3.9}, "the_surface's_atoms": [{"atoms": "1 C, bonded to 1 I of the added atoms", "rise_Å": -0.03, "Bader_charge_e": [-2.78, -2.18], "change_of_Löwdin_charge_e": 0.23, "back_bonds_an_atom": {"before": 3.0, "kept": 3.0}, "kept_back_bonds": {"to": "Si", "length_Å": [1.799, 1.896], "ICOHP_eV": [-8.53, -7.08], "ICOBI": [1.011, 0.817]}}, {"atoms": "1 Si, bonded to 1 I of the added atoms", "rise_Å": 0.3, "Bader_charge_e": [2.76, 2.73], "change_of_Löwdin_charge_e": -0.22, "back_bonds_an_atom": {"before": 3.0, "kept": 3.0}, "kept_back_bonds": {"to": "C", "length_Å": [1.796, 1.873], "ICOHP_eV": [-8.46, -7.19], "ICOBI": [1.013, 0.841]}}], "broken_back_bonds_in_the_cell": 0}, "levels_eV": {"about": "The edges are the highest filled and lowest empty levels on the mesh, from the vacuum over the top face. The whole slab's are often states of its untreated back, so the upper half's take only levels with a third or more of their weight above about the starting slab's middle, and can jump by 1 eV or more as a level crosses that share. They are a thin slab's, which may be surface states, and aren't the bulk's ionisation energy or electron affinity.", "edges": {"r²SCAN+rVV10": {"before": {"whole_slab": [-5.64, -4.63], "upper_half": [-5.64, -4.63]}, "after": {"whole_slab": [-5.44, -4.44], "upper_half": [-5.44, -4.44]}}, "HSE06": {"before": {"whole_slab": [-5.95, -4.39], "upper_half": [-5.95, -4.39]}, "after": {"whole_slab": [-5.79, -4.23], "upper_half": [-5.79, -4.23]}}}, "rise_of_the_vacuum_level_over_the_held_atoms'_potential": {"r²SCAN+rVV10": -0.15, "RPBE": -0.15, "rev-vdW-DF2": -0.19, "HSE06": -0.12}}, "other_structures": {"others_that_r²SCAN+rVV10_relaxed_to_within_0.01_to_0.2_eV_a_cell": 1, "some_with_other_sites_or_bonds (which needn't be the next lowest)": [{"r²SCAN+rVV10_energy_above_this_one_eV_a_cell": 0.19, "added_atoms": "2 I bonded to 1 Si. Broken bonds of the surface's own: 0."}, {"r²SCAN+rVV10_energy_above_this_one_eV_a_cell": 1.44, "added_atoms": "1 I bonded to 1 Si; 1 I bonded to 2 Si. Broken bonds of the surface's own: 1. New ones: 1."}]}, "structure": {"about": "Relaxed in r²SCAN+rVV10, in Cartesian Å, and without its 64 deepest atoms.", "cell": [[10.652, 0.0, 0.0], [0.0, 10.068, 0.0], [0.0, 0.0, 29.0]], "added": ["I 9.70 5.52 13.57", "I 0.87 2.13 12.94"], "others": ["Si 0.07 5.07 11.36", "C 5.34 8.21 11.29", "C 0.06 8.25 11.28", "C 5.32 3.17 11.28", "C 10.63 3.17 11.26", "C 1.75 5.72 11.21", "C 8.91 0.68 11.18", "C 3.60 0.67 11.17", "C 7.04 5.72 11.17", "Si 10.54 10.00 11.13", "Si 1.63 7.46 11.04", "Si 5.48 4.91 11.04", "Si 5.17 9.94 11.04", "Si 8.96 2.40 11.02", "Si 3.74 2.40 11.01", "Si 6.91 7.45 11.01", "Si 9.79 7.56 9.82", "C 9.78 5.65 9.80", "Si 4.45 7.55 9.79", "Si 6.20 2.52 9.78", "Si 2.65 5.05 9.77", "Si 8.01 5.06 9.76", "Si 2.66 10.07 9.75", "Si 7.99 10.07 9.74", "C 4.42 5.67 9.74", "C 8.02 8.19 9.73", "C 6.24 0.63 9.73", "C 2.64 3.17 9.73", "C 0.90 0.64 9.72", "C 2.70 8.19 9.72", "C 7.97 3.17 9.71", "Si 0.91 2.51 9.70", "Si 0.01 5.04 8.22", "C 10.65 8.16 8.20", "C 5.33 8.16 8.19", "C 10.64 3.15 8.19", "C 5.34 3.13 8.19", "C 1.79 5.65 8.18", "Si 10.64 10.05 8.18", "Si 1.78 7.54 8.18", "C 7.12 5.65 8.18", "Si 5.34 5.03 8.18", "C 8.87 0.61 8.17", "Si 7.11 7.54 8.17", "C 3.54 0.61 8.17", "Si 5.32 10.05 8.17", "Si 3.56 2.50 8.17", "Si 8.87 2.50 8.16"]}, "run_times": ["r²SCAN+rVV10 relaxation of the starting surface in our DFT code, with other functionals' single points (112 atoms): 855 s on 16 vCPUs (Intel Xeon).", "r²SCAN+rVV10 relaxations of a gas in our DFT code, with other functionals' single points, 6 runs (1 to 2 atoms): 29 to 745 s each on 8 vCPUs (AMD EPYC).", "relaxations with the treatment undone, on the learned potential PET-MAD-S (1.6): 37 s on 16 vCPUs (AMD EPYC 9755).", "r²SCAN+rVV10 relaxations of the surfaces that products leave behind, in our DFT code, with other functionals' single points, 3 runs (111 to 112 atoms): 1,747 to 4,092 s each on 16 vCPUs (AMD EPYC 9755, Intel Xeon, Intel Xeon 6975P-C).", "HSE06 single points in our DFT code, from r²SCAN+rVV10's states, 3 runs (112 to 114 atoms): 38 to 75 s each on one H100.", "basin hopping on the learned potentials PET-MAD-XS and PET-MAD-S (1.6), 2 runs (114 atoms): 1,146 to 1,467 s each on 16 vCPUs (AMD EPYC, Intel Xeon).", "r²SCAN+rVV10 relaxations of a coverage's candidates in our DFT code, with other functionals' single points, 2 runs (114 atoms): 3,873 to 4,197 s each on 16 vCPUs (Intel Xeon, Intel Xeon 6975P-C).", "relaxations with a learned potential, and not DFT (114 atoms): 1 s on one shared H100."]}